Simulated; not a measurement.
{"material": "amorphous Zn₅₄Ga₂₃In₂₃ oxide", "nominal_atomic_percent": {"Ga": 10.31, "In": 10.31, "O": 55.16, "Zn": 24.22}, "how_its_cells_were_made": "The learned potential PET-MAD-S 1.6 cooled 6 melts of about 97 atoms (starting temperature 3000 to 3300 K) at 67 to 74 K/ps, with its pressure corrected to DFT's, to 45% of their starting temperature, and then to 300 K in a few ps. VASP, in r²SCAN+rVV10 without spin, then relaxed each glass's atoms and volume at 0 K. Springs kept the hot anions from pairing. So fast a quench leaves more disorder than a real glass has, and the composition may really crystallise or unmix.", "cell": "Number 5 of 6. One cell's values scatter about the glass's.", "atoms_in_the_cell": {"Ga": 10, "In": 10, "O": 53, "Zn": 23}, "structure": {"method": "A learned potential's quench, last relaxed in r²SCAN+rVV10 by our DFT code.", "cubic_cell_side_angstrom": 10.641, "positions_angstrom": {"Ga": [[3.4, 7.91, 7.42], [5.2, 10.23, 5.09], [2.82, 9.64, 3.29], [1.0, 8.43, 1.44], [10.36, 1.46, 6.43], [0.72, 4.13, 1.89], [7.79, 0.76, 3.41], [7.72, 6.26, 5.55], [4.7, 7.06, 4.78], [9.59, 1.8, 1.01]], "In": [[1.09, 10.23, 9.26], [5.3, 4.98, 7.62], [5.65, 10.06, 8.28], [3.85, 9.76, 0.22], [5.7, 7.21, 10.22], [2.71, 0.18, 6.52], [1.29, 6.72, 4.41], [2.68, 5.05, 9.71], [10.59, 8.51, 6.6], [7.12, 9.94, 0.61]], "O": [[1.78, 2.7, 2.36], [6.45, 3.61, 10.29], [2.34, 7.82, 2.69], [5.17, 3.44, 2.72], [1.93, 10.38, 4.71], [1.16, 1.15, 7.59], [4.28, 1.06, 7.53], [4.2, 5.83, 0.35], [4.34, 8.53, 9.07], [4.66, 9.22, 6.57], [3.99, 3.7, 8.83], [1.06, 10.11, 2.21], [5.47, 0.49, 10.13], [3.41, 6.13, 7.99], [0.3, 1.38, 10.43], [7.73, 2.14, 4.72], [6.99, 6.03, 0.87], [0.06, 2.67, 5.15], [1.37, 5.37, 0.64], [3.06, 7.12, 5.56], [1.02, 4.33, 8.43], [0.75, 4.94, 3.56], [7.61, 7.4, 4.01], [4.41, 1.17, 4.75], [8.48, 7.83, 6.63], [8.04, 9.46, 2.35], [4.55, 8.9, 3.94], [5.38, 8.61, 1.17], [7.73, 4.82, 4.06], [2.91, 3.79, 5.67], [6.61, 6.1, 8.72], [10.61, 8.3, 4.41], [1.92, 9.06, 7.48], [8.28, 0.97, 10.56], [9.26, 5.99, 9.29], [7.29, 0.3, 7.38], [5.87, 6.37, 6.02], [7.12, 8.82, 9.48], [9.94, 9.47, 8.5], [5.09, 6.32, 3.18], [9.49, 1.13, 2.74], [1.92, 8.72, 10.54], [3.57, 0.18, 2.07], [9.25, 2.12, 7.78], [10.15, 7.43, 1.53], [6.93, 10.13, 4.58], [9.83, 10.48, 5.69], [8.67, 4.9, 6.42], [0.64, 6.44, 6.51], [9.75, 3.66, 1.08], [6.48, 0.98, 2.09], [2.73, 0.72, 10.09], [5.98, 3.42, 6.39]], "Zn": [[7.47, 2.2, 6.71], [7.76, 4.94, 10.0], [6.59, 1.97, 0.41], [6.3, 3.51, 4.29], [8.2, 7.5, 8.53], [4.67, 1.62, 2.79], [5.49, 4.48, 1.14], [2.1, 5.07, 6.8], [10.26, 6.07, 0.21], [9.15, 3.73, 4.8], [4.04, 1.89, 9.28], [6.34, 8.62, 3.03], [7.09, 5.96, 2.72], [4.26, 2.55, 6.18], [9.18, 8.06, 3.1], [1.85, 1.13, 1.27], [3.74, 6.77, 1.93], [8.04, 9.65, 6.07], [10.07, 5.25, 7.61], [0.39, 2.61, 8.91], [0.06, 10.54, 3.86], [1.72, 3.23, 4.28], [8.76, 0.39, 8.74]]}}, "density": {"method": "The volume that VASP's r²SCAN+rVV10 gave after the learned potential's quench.", "known_error": "It was 4% from the measured density (root mean square) in 45 oxide glasses and dense films.", "g_per_cm3": 5.78}, "thermal_conductivity": {"method": "Calculated by the harmonic theory of Allen and Feldman, in r²SCAN+rVV10 without spin, by our plane-wave PAW DFT code. That relaxed the cell's atoms again at its volume, to 0.003 eV/Å, and found its force constants by perturbation theory, at 500 eV and Γ. They were interpolated to 4×4×4 wavevectors, with the long-ranged forces of the Born charges. A mode's diffusivity sums its couplings to the others by the heat flux, and we gave that sum's delta function a Gaussian's standard deviation of 1 meV, which is four spacings of the lower half of the modes. The modes have Bose–Einstein statistics, and the structure is frozen at every temperature. Anharmonicity, the long free paths of sound waves, any electrons' heat and a film's interfaces are left out.", "known_error": "It usually reads low, and it failed its check on films. For about 55 bulk oxide glasses at room temperature, it gave a median 0.8 of the measured value, and 0.65 to 1.1 for eight in ten. About a quarter of those were measured as diffusivities, which we multiplied by our own heat capacities. For 19 oxide and nitride films the median was 0.8 too, but that range was 0.5 to 1.6, and it predicted the changes between one laboratory's films no better than assuming none. In–Zn and In–Ga–Zn oxides read 0.45 to 0.75, and no oxide of Hf or Zr could be checked. Other temperatures are nearly unchecked, and the cold values can be much lower still, as Si₃N₄'s was at 100 K.", "cautions": ["Some of these results are doubtful; see the notes after them."], "at_300_k_w_per_m_k": 0.786, "along_x_y_and_z_at_300_k_w_per_m_k": [0.799, 0.738, 0.82], "by_temperature_w_per_m_k": {"100 K": 0.464, "150 K": 0.597, "200 K": 0.685, "250 K": 0.745, "300 K": 0.786, "400 K": 0.835, "500 K": 0.861, "600 K": 0.877}, "notes_on_the_results": {"cautions": ["In this cell, some interpolated modes away from Γ are imaginary, and are left out."]}}, "dielectric_response": {"method": "Perturbation theory in r²SCAN+rVV10 by our DFT code, on a shifted 2×2×2 mesh, with the ions' part from the harmonic modes at Γ. One soft mode can dominate that part in a cell.", "known_error": "These weren't themselves checked against measurements. In 356 oxide cells both constants were a median 2% above those of a method in VASP, whose static constant erred by about 25% against measured oxides. That one was 1.6 to 1.8 times too high for five of nine films with much La or Zr, and only 0.4 to 0.6 of the four highest measured constants, those of Nb₂O₅, SrTa₂O₆, LaLuO₃ and a bismuth borate.", "electronic_dielectric_constant": 4.15, "static_dielectric_constant": 17.8, "mean_born_charges_e": {"Ga": 2.86, "In": 3.16, "O": -2.05, "Zn": 2.11}}, "run_times": ["r²SCAN+rVV10 relaxation, perturbation theory with a field and Allen–Feldman sums in our DFT code (96 atoms): 659 s on 16 vCPUs (AMD EPYC)."]}